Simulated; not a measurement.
{"formula": "Ag2Ga2TeSe3", "space_group": "C2", "property": "point defect", "of": {"defect": "Sr on Ag's site"}, "method": {"name": "HSE06 supercell at one k-point, with the atoms held where r²SCAN+rVV10 left them after a search in PBEsol, and corrected for its size", "program": "VASP 6.6.1, with our DFT code for the band gap and the permittivities, and pydefect 0.10.1 for the correction", "known_error": "Twenty donors' levels were 0.13 eV from measured ones on average, but the eight deeper than 0.1 eV were 0.3 off and the worst 1.2."}, "notes": ["Charges from +1 to −1 were calculated, in a supercell of 48 atoms whose images lie 11.1 Å apart. There, at one mean-value k-point, away from Γ, VASP relaxed eight defect structures with PBEsol, and then, with r²SCAN+rVV10, the best at each charge that the defect held. A relaxation stops, often at its first step in the second functional, once it is predicted to gain under 4 meV more in the first or 8 meV in the second, and that gain is counted. One that runs out of steps may have up to 50 meV left. The size correction (after Kumagai and Oba) uses a static permittivity of 10.8 to 11.1 by axis.", "Only the nearest neighbours are listed, so longer bonds may be left out.", "A shallow level's depth isn't the hybrid's own, since the model takes its mass and permittivity from the study in r²SCAN.", "The remaining notes are on the crystal's structure and ground state.", "r²SCAN+rVV10 puts Cu's and Ag's filled d levels too high, so such a compound's gap is typically 0.6 to 1.1 eV too narrow, and can close."], "caution": "Some of these results are doubtful; see the notes after them.", "values": {"host_band_gap_eV": 1.37, "stable_charges": [1, 0], "transition_levels": [{"charges": "+1/0", "above_valence_band_eV": 1.35, "below_conduction_band_eV": 0.01, "kind": "shallow donor"}]}, "structure": {"cell": {"a": 12.629, "b": 6.01, "c": 6.144, "beta": 117.71}, "sites": [["Ag", "4c", 0.1343, 0, 0.8754], ["Ga", "4c", 0.1276, 0.4748, 0.3867], ["Te", "2a", 0, 0.7146, 0], ["Se", "2b", 0, 0.2561, 0.5], ["Se", "4c", 0.251, 0.2306, 0.286]], "relaxed_in": "r²SCAN+rVV10", "starting_structure": "a calculated one from the Materials Project"}, "ground_state": {"method": "r²SCAN+rVV10", "program": "our DFT code", "energy_above_hull_meV_per_atom": 12, "magnetic_order": "none"}, "notes_on_the_results": {"notes": ["VASP then ran HSE06 on two of the defect's structures and on the perfect cell, with the atoms held. Those are the states that were stable in r²SCAN or might become so, and the hybrid hasn't tested any other charge. The valence-band top is the perfect cell's highest level, moved by r²SCAN's step from its k-point to the true top, and the gap of 1.4 eV is HSE06's by our DFT code. These values leave out spin–orbit coupling, which narrows the ground state's gap by 0.07 eV.", "As the Fermi level rises through the gap, the defect's charge goes from +1 to 0. (+1/0) is shallow: no deeper state of its electron was found, and a hydrogen-like model with a calculated band mass of 0.11 free-electron masses binds it by roughly 0.013 eV. No negative state was found to be stable in the gap.", "Counting from the valence-band top, the study from r²SCAN+rVV10's energies, in the same gap, has (+1/0) shallow, about 0.013 eV from the conduction-band bottom by a hydrogen-like model.", "At a charge of +1, it has 3 Se at 2.89 to 2.94 Å, 2 Te at 3.24 to 3.63 Å and 1 Ag at 3.43 Å, where Ag had 3 Se at 2.64 Å and 1 Te at 2.76 Å, and lies 0.7 Å off the site.", "In HSE06 some of the charge is in a band at a charge of 0, so that state is left out.", "At a charge of −1 the extra electrons spread widely from each of the search's usual starting structures that settled in PBEsol, whose conduction band lies too low. So four distorted starting structures were relaxed again at a k-point where that band lies 0.34 eV higher. The lowest structure that kept those electrons localised gave no such state back at the usual k-point, with its atoms held. A DX centre isn't ruled out.", "These further numbers aren't settled. A state at a charge of 0 isn't counted, since some of the charge is in a band. If it is counted, then by HSE06's own states, at +1 and 0, (+1/0) lies 0.73 eV inside the conduction band. The energy of so spread an electron depends on the cell. At its one k-point, the perfect crystal's lowest empty level lies 1.02 eV above the conduction-band bottom, and the electron gains up to 0.11 eV by exchange with itself."]}, "run_times": {"this_property": ["Our DFT code, r²SCAN single point, 2 runs (8 atoms): 11 s (48 k-points) and 19 s (200 k-points) on 4 vCPUs.", "Our DFT code, r²SCAN single point with band energies, 3 runs (8 atoms): from 8 s (120 k-points, bands at 5 k-points) to 81 s (120 k-points, bands at 194 k-points) on 4 vCPUs, summing to 1.7 min.", "Our DFT code, HSE06 single point with band energies (8 atoms, 75 k-points, bands at 2 k-points): 1.7 min on 16 vCPUs (AMD EPYC).", "Our DFT code, r²SCAN DFPT Γ-point phonons, permittivity and Born charges with their ground state (8 atoms, 120 k-points, 7×7×7 k-mesh for the density and further k-points of its own for the field's response): 2.9 min on 16 vCPUs (AMD EPYC).", "pydefect, finite-size charge corrections, 12 runs: 2 s each on 4 vCPUs, summing to 24 s.", "Its runs, timed or not, include those on the perfect crystal, and the semilocal search for the defect's structures."]}}